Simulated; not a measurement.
{"formula": "Pd3CuAu", "space_group": "C2/c", "property": "optical response and colour of a metal", "method": {"name": "r²SCAN", "program": "dft", "known_error": "In our tests on 21 metals, its reflectance near 633 nm missed the measured one by 4 percentage points in the median, but by 19 to 28 in copper, TiN and AuAl₂, and in an earlier test by 38 in VN."}, "notes": ["The spectrum is that of independent particles, without local fields or spin–orbit coupling. The free electrons' damping isn't calculated, but taken as 0.1 eV. The transitions between bands are smeared by 0.1 eV, and their lifetimes, which would smooth peaks and dips, are left out.", "A reflectance is a flat surface's at normal incidence, and the colour is that of its mirror reflection in daylight. They and ε are means over polarisations. The film is free-standing and has that mean ε, and the sunlight is AM1.5G. The sphere is far smaller than the wavelength, and a value for a range is a mean over photon energy.", "r²SCAN puts the filled d bands of Cu and Au too high, so any transitions from them begin too low, in a true metal by some tenths of an eV.", "The lowest plasmon is taken as the first energy at which ε₁ rises through zero with an ε₂ under 2, or under 5 if that zero is sharp."], "structure": {"cell": {"a": 4.798, "b": 13.747, "c": 4.804, "beta": 110.57}, "sites": [["Pd", "4e", 0, 0.0495, 0.25], ["Pd", "4e", 0, 0.2495, 0.25], ["Pd", "4e", 0, 0.4481, 0.25], ["Cu", "4e", 0, 0.8519, 0.25], ["Au", "4e", 0, 0.652, 0.25]], "relaxed_in": "r²SCAN", "starting_structure": "a calculated one from the Alexandria database"}, "values": {"unscreened_plasma_energy_of_free_electrons_eV": 4.96, "least_unscreened_plasma_energy_over_polarisations_eV": 3.88, "polarisation_of_plasmon_and_onset": "in the direction in which the crystal conducts best", "lowest_plasmon_eV": null, "interband_onset_eV": null, "reflectance_percent": {"450 nm": 56, "550 nm": 63, "633 nm": 66, "650 nm": 67}, "permittivity_at_633_nm": {"ε1": -11, "ε2": 18}, "interband_ε2": {"0.5 eV": 67, "0.75 eV": 52, "1 eV": 52, "1.25 eV": 35, "1.5 eV": 26, "2 eV": 17, "3 eV": 11, "5 eV": 5.2}, "plasmonic_quality_−ε1/ε2_at_633_nm": 0.63, "colour_CIELAB": {"L*": 83, "a*": 1, "b*": 6, "C*": 6}, "sunlight_absorbed_by_an_opaque_piece_percent": 32, "daylight_through_a_10_nm_film_percent": 27, "width_of_hyperbolic_range_eV": 0.0, "absorption_of_a_small_sphere_in_water_um2_per_um3": {"400 to 700 nm": 19, "700 to 1350 nm": 3.8}, "mean_interband_ε2_from_800_to_2500_nm": 45}, "ground_state": {"method": "r²SCAN", "program": "dft", "energy_above_hull_meV_per_atom": 13, "magnetic_order": "none"}, "notes_on_the_results": {"notes": ["The free electrons' plasma energy is 4.96 eV (5.6 at 41° from c, 5.3 at 21° from a and 3.9 along b). The plasmon is given for light polarised in the direction in which the crystal conducts best. That polarisation's ε₁ first rises through zero at 7.26 eV, but with an ε₂ of 2.7 that is too damped to count as a plasmon. With such a loss a zero counts only if its width is under a fifth of its energy, and this one's width is 4.56 eV. That polarisation has no plasmon up to 24 eV.", "For light polarised in the direction in which the crystal conducts best, the ε₂ of the transitions between bands is already over 1 at 0.3 eV, the lowest energy that is looked at, so no onset is given.", "At 633 nm, depending on the polarisation, the reflectance runs from 65 to 69%, a contrast of 4 points.", "The absorption of a small sphere of it in water has no strong, clear peak between 0.5 and 5 eV, but rises to 93 μm² per μm³ by 5 eV. The sphere's plasmon needs ε₁ near −3.5 and a small ε₂.", "From 0.62 eV to 0.93 eV, ε₁ is negative for one polarisation and positive for another, and that is the widest of several such stretches. But to count as hyperbolic it has to be larger in size than ε₂ in both, and no such range is 0.05 eV wide. Within that stretch it comes nearest at 0.79 eV, where ε is −50 + 47i at 47° from a and 14 + 75i along b."]}, "run_times": {"this_property": ["r²SCAN single point with independent-particle optics (10 atoms, 450 k-points, 170 bands, k·p interpolation between the k-points): 98 s on 16 vCPUs (AMD EPYC)."]}}